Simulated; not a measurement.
{"material": "amorphous SiO₂/largely crystalline HfO₂ with an oxide layer of 50% B and 50% Zr", "family": "dipole layers between amorphous silica and largely crystalline hafnia", "design": {"dopant": "B", "codopant": "Zr", "share": 50}, "added_cations_1e14_per_cm2": {"B": 3.63, "Zr": 3.63}, "method": "Learned potentials made this structure. NEP89 quenched the two films, and PET-MAD relaxed them, and then, with every mass set to 25 u, melted the middle of the stack at 5000 K, held it at 3200 K for 4.5 ps, cooled it to 1400 K in 9 ps and then to 100 K, and relaxed it. r²SCAN at 500 eV (PAW, Γ point, dipole correction) then relaxed it for up to 12 steps, towards 0.12 eV/Å. Atoms tagged 0 stayed where the potentials put them, and those tagged 2 moved as one body. The undoped stacks' and crystalline oxides' values were calculated beforehand in the DFT code, with the same PAW files. A threshold shift is the vacuum step of a blank, which is the same stack with a layer of HfO₂, less this stack's.", "check_against_measurements": "This method missed its check: for six elements, differences between mean shifts were 0.32 V off, where 0.25 was allowed and predicting no change gives 0.44. That supports a large change's direction, and not its size. The other quantities are unchecked. No measured shift was compared for B. No measured shift was compared for Zr.", "limits": "There is no silicon channel, gate metal or fixed charge, and the layer was put at the interface by hand. The potentials have no explicit long-range electrostatics. PET-MAD's energies favour large dipoles more than r²SCAN's do, so it probably exaggerates differences between layers. The slab's free faces can set its gap. The melt's height is fixed by an assumed volume for each oxide, which the added thickness mostly repeats.", "note": "This is one small glass. Its step scatters from glass to glass by 0.6 to 1.2 V, depending on the layer, so only the mean of many is a prediction. A state's shares are as the DFT code divides it among the atoms, and another division would give other shares.", "zero_of_the_shifts": "The blank only adds HfO₂ to HfO₂, which should shift nothing, yet its vacuum step lies 0.26 ± 0.05 V from that of the stack with no layer, for an unknown cause. So the zero of these shifts is unsure by about that much, and those from the blank were mostly more negative than the measured ones. This layer's mean shift is negative from the blank and positive from the stack with no layer, so the calculation doesn't show which way it moves a threshold.", "threshold_shift_of_all_cells_V": {"mean": -0.126, "standard_error": 0.064, "cells": 127, "mean_from_the_stack_with_no_layer": 0.138}, "r2SCAN": {"vacuum_step_hafnia_less_silica_eV": -2.224, "slab_gap_eV": 4.117, "highest_filled_state_shares": {"O": 0.95, "Si": 0.02, "Hf": 0.02, "Zr": 0.01, "B": 0.0}, "lowest_empty_state_shares": {"O": 0.4, "Si": 0.0, "Hf": 0.59, "Zr": 0.01, "B": 0.0}, "threshold_shift_V": 0.632, "largest_force_left_eV_per_angstrom": 0.152, "dopants": {"B": {"effective_coordination_number": 2.98, "oxygen_bond_angstrom": 1.369, "share_of_its_oxygens_on_Si": 0.17, "share_of_its_oxygens_on_Hf": 0.42}, "Zr": {"effective_coordination_number": 4.52, "oxygen_bond_angstrom": 2.032, "share_of_its_oxygens_on_Si": 0.12, "share_of_its_oxygens_on_Hf": 0.59}}, "Si_O_Si_bridges": 45, "oxygens_on_one_Si": 6, "O_O_bonds": 0}, "structure_from_the_learned_potentials": {"cell_angstrom": [10.5, 10.5, 29.0], "elements": "O O O Si O Si O Si O O O Si Si O Si O Si O O Si O O O Si Si O O O Si Si O Si O Si O Si O Si O Si O O Si O Si O O O O Si O O O O O O O O O O Si O Si O Si O O O O O Si O O O O O Hf O Hf Hf Hf Hf O O O O Hf O O Hf O O Hf O O Hf O O Hf O O O Hf O O O O Hf O Hf Hf O O O Hf O Hf O Hf O Hf O O Hf O O O O O O O O O O Hf Hf O Hf O Hf O O Hf O O O O O Zr O O Zr B O O O B Zr O O O Zr O O B B", "tags": "0001011001011100000101101101110001101010100110110100101011000011010100011111211122112121222222122211211121212212221112121112222121121121221221121111111111111111111111", "positions_angstrom": [[5.747, 2.725, 7.758], [1.735, 3.892, 5.79], [0.318, 4.396, 7.936], [6.326, 2.945, 9.302], [6.294, 5.914, 7.619], [4.944, 3.931, 12.068], [1.737, 4.401, 10.327], [0.259, 4.372, 6.309], [9.318, 0.576, 5.528], [0.605, 4.938, 12.588], [5.131, 6.697, 5.523], [0.262, 8.723, 11.876], [0.574, 5.069, 9.397], [0.267, 1.961, 12.536], [8.843, 1.992, 6.188], [10.344, 5.91, 5.906], [7.461, 5.685, 8.721], [9.013, 8.357, 6.168], [1.593, 8.544, 7.892], [6.797, 8.171, 10.689], [6.5, 4.325, 5.568], [5.405, 8.701, 10.079], [9.87, 9.977, 12.328], [5.953, 2.95, 6.17], [1.482, 8.061, 9.387], [6.765, 7.684, 12.238], [3.918, 0.04, 8.755], [9.763, 5.242, 10.384], [9.798, 5.718, 11.967], [4.153, 8.923, 9.122], [9.634, 3.344, 5.698], [9.035, 6.769, 6.37], [1.346, 0.962, 8.561], [2.106, 4.891, 11.86], [2.761, 6.322, 12.237], [6.416, 5.857, 5.989], [0.358, 8.791, 10.252], [2.049, 9.017, 6.41], [6.75, 1.482, 9.862], [10.226, 0.905, 8.591], [7.228, 6.783, 9.92], [4.352, 7.884, 7.862], [3.193, 3.701, 6.518], [1.172, 6.525, 9.166], [6.916, 6.239, 12.973], [0.735, 9.336, 5.552], [2.924, 8.39, 10.026], [5.362, 3.514, 10.529], [9.304, 1.963, 7.757], [7.047, 0.566, 11.2], [8.743, 6.346, 7.943], [9.842, 10.011, 7.865], [10.03, 7.31, 12.191], [4.4, 3.028, 5.605], [7.614, 9.594, 10.677], [3.531, 5.275, 6.999], [5.459, 2.954, 13.295], [3.328, 3.865, 12.241], [7.236, 1.981, 5.853], [2.794, 10.474, 6.517], [9.833, 9.723, 6.264], [7.792, 6.409, 5.415], [9.744, 0.979, 11.748], [8.208, 1.388, 12.012], [3.943, 6.858, 6.625], [9.918, 1.085, 10.151], [7.516, 4.09, 9.038], [1.701, 8.895, 12.533], [2.828, 7.73, 5.812], [3.059, 2.506, 7.64], [2.815, 0.906, 7.87], [5.888, 0.368, 12.304], [1.07, 9.218, 17.148], [3.742, 8.184, 17.862], [3.607, 2.512, 17.529], [1.48, 7.704, 14.958], [0.435, 5.476, 23.155], [0.96, 0.625, 14.39], [7.761, 0.96, 19.492], [0.602, 9.098, 19.118], [2.186, 8.141, 22.05], [7.433, 5.477, 23.155], [9.163, 2.464, 20.009], [9.699, 0.126, 19.204], [7.435, 6.729, 21.571], [5.718, 0.003, 19.654], [9.184, 8.14, 22.053], [2.33, 5.46, 19.857], [7.432, 4.005, 21.767], [5.681, 2.889, 22.057], [0.433, 9.256, 21.767], [9.182, 4.329, 23.582], [7.435, 0.225, 23.161], [7.432, 1.478, 21.579], [1.808, 0.237, 19.37], [0.434, 0.224, 23.161], [5.688, 9.578, 23.582], [2.184, 4.327, 23.585], [0.486, 1.819, 19.351], [0.933, 2.955, 14.602], [7.436, 9.258, 21.764], [3.892, 6.852, 15.456], [2.77, 4.196, 18.366], [6.612, 7.594, 17.459], [5.679, 1.521, 23.533], [6.853, 5.199, 17.751], [2.182, 6.769, 23.523], [0.446, 3.697, 16.339], [5.684, 6.772, 23.525], [3.932, 5.477, 23.153], [4.094, 1.369, 19.495], [3.93, 4.004, 21.765], [9.182, 9.576, 23.585], [9.185, 1.519, 23.533], [2.92, 7.795, 13.583], [9.106, 4.149, 16.125], [5.535, 9.271, 18.036], [2.181, 1.517, 23.536], [7.539, 6.691, 19.205], [5.681, 4.331, 23.579], [0.227, 5.803, 19.64], [0.415, 1.775, 17.17], [1.926, 5.082, 16.643], [2.182, 2.886, 22.06], [0.433, 6.728, 21.57], [3.934, 6.729, 21.57], [2.186, 9.575, 23.58], [8.726, 10.356, 15.881], [9.186, 6.77, 23.527], [9.26, 7.878, 19.809], [2.168, 8.121, 20.024], [0.434, 1.477, 21.578], [0.718, 7.001, 18.168], [5.664, 5.342, 12.414], [9.182, 2.889, 22.059], [2.21, 7.208, 16.648], [3.931, 1.478, 21.578], [5.686, 8.141, 22.051], [4.187, 5.593, 18.046], [3.936, 0.224, 23.16], [3.938, 9.257, 21.766], [5.686, 7.717, 19.832], [3.759, 6.939, 19.502], [0.434, 4.004, 21.768], [7.418, 2.086, 17.981], [4.055, 1.374, 15.4], [7.528, 9.969, 17.928], [4.28, 0.359, 17.57], [7.349, 3.532, 16.732], [0.636, 3.938, 18.519], [6.341, 9.927, 15.944], [5.669, 6.242, 16.197], [5.931, 3.144, 14.573], [4.251, 9.246, 13.968], [8.331, 5.46, 12.629], [5.723, 4.222, 15.44], [0.747, 1.862, 13.816], [0.171, 0.098, 16.071], [8.857, 5.284, 19.497], [2.391, 2.704, 19.896], [6.764, 6.52, 14.56], [5.365, 0.272, 14.242], [6.715, 2.174, 15.119], [5.437, 2.675, 19.932], [7.576, 10.117, 16.546], [3.975, 1.417, 16.728]]}, "structure_after_r2SCAN": {"cell_angstrom": [10.5, 10.5, 29.0], "elements": "O O O Si O Si O Si O O O Si Si O Si O Si O O Si O O O Si Si O O O Si Si O Si O Si O Si O Si O Si O O Si O Si O O O O Si O O O O O O O O O O Si O Si O Si O O O O O Si O O O O O Hf O Hf Hf Hf Hf O O O O Hf O O Hf O O Hf O O Hf O O Hf O O O Hf O O O O Hf O Hf Hf O O O Hf O Hf O Hf O Hf O O Hf O O O O O O O O O O Hf Hf O Hf O Hf O O Hf O O O O O Zr O O Zr B O O O B Zr O O O Zr O O B B", "tags": "0001011001011100000101101101110001101010100110110100101011000011010100011111211122112121222222122211211121212212221112121112222121121121221221121111111111111111111111", "positions_angstrom": [[5.747, 2.725, 7.758], [1.735, 3.892, 5.79], [0.318, 4.396, 7.936], [6.332, 2.944, 9.266], [6.294, 5.914, 7.619], [4.883, 3.864, 11.894], [1.634, 4.134, 10.288], [0.259, 4.372, 6.309], [9.318, 0.576, 5.528], [0.511, 4.694, 12.558], [5.131, 6.697, 5.523], [0.234, 8.502, 11.828], [0.628, 5.021, 9.375], [0.381, 1.673, 12.449], [8.843, 1.992, 6.188], [10.344, 5.91, 5.906], [7.461, 5.685, 8.721], [9.013, 8.357, 6.168], [1.593, 8.544, 7.892], [6.8, 8.141, 10.665], [6.5, 4.325, 5.568], [5.402, 8.664, 10.078], [9.838, 9.76, 12.276], [5.953, 2.95, 6.17], [1.534, 7.948, 9.354], [6.805, 7.628, 12.22], [3.918, 0.04, 8.755], [9.817, 5.306, 10.323], [9.759, 5.577, 11.94], [4.155, 8.926, 9.117], [9.634, 3.344, 5.698], [9.035, 6.769, 6.37], [1.346, 0.962, 8.561], [2.005, 4.62, 11.803], [2.619, 6.094, 12.017], [6.416, 5.857, 5.989], [0.29, 8.481, 10.208], [2.049, 9.017, 6.41], [6.81, 1.513, 9.866], [10.226, 0.905, 8.591], [7.228, 6.75, 9.927], [4.352, 7.884, 7.862], [3.193, 3.701, 6.518], [1.439, 6.377, 9.142], [6.847, 6.104, 12.826], [0.735, 9.336, 5.552], [2.92, 8.411, 10.023], [5.239, 3.504, 10.346], [9.304, 1.963, 7.757], [7.084, 0.507, 11.125], [8.743, 6.346, 7.943], [9.842, 10.011, 7.865], [10.013, 7.134, 12.312], [4.4, 3.028, 5.605], [7.644, 9.542, 10.58], [3.531, 5.275, 6.999], [5.589, 2.833, 12.936], [3.291, 3.687, 12.2], [7.236, 1.981, 5.853], [2.794, 10.474, 6.517], [9.833, 9.723, 6.264], [7.792, 6.409, 5.415], [9.754, 0.778, 11.723], [8.236, 1.227, 12.04], [3.943, 6.858, 6.625], [9.879, 0.964, 10.139], [7.516, 4.09, 9.038], [1.696, 8.682, 12.428], [2.828, 7.73, 5.812], [3.059, 2.506, 7.64], [2.815, 0.906, 7.87], [5.87, 0.202, 12.142], [1.28, 8.66, 17.054], [3.835, 7.465, 17.499], [3.599, 1.841, 17.216], [1.426, 7.631, 14.824], [0.449, 4.768, 22.816], [1.185, 0.235, 14.185], [7.783, 0.328, 19.143], [0.606, 8.468, 18.917], [2.2, 7.432, 21.711], [7.448, 4.769, 22.816], [9.177, 1.808, 19.655], [9.721, -0.527, 18.938], [7.449, 6.021, 21.232], [5.733, -0.65, 19.316], [9.198, 7.432, 21.714], [2.35, 4.813, 19.496], [7.446, 3.297, 21.428], [5.695, 2.181, 21.718], [0.447, 8.547, 21.428], [9.196, 3.621, 23.243], [7.449, -0.484, 22.822], [7.446, 0.77, 21.24], [1.855, -0.4, 19.166], [0.448, -0.484, 22.822], [5.702, 8.869, 23.243], [2.198, 3.619, 23.246], [0.509, 1.143, 18.981], [1.33, 2.557, 14.413], [7.451, 8.55, 21.425], [3.718, 6.289, 15.111], [2.804, 3.55, 18.025], [6.637, 6.976, 17.174], [5.693, 0.813, 23.194], [6.894, 4.597, 17.44], [2.196, 6.061, 23.184], [0.464, 3.009, 16.094], [5.698, 6.064, 23.186], [3.947, 4.768, 22.814], [4.077, 0.696, 19.162], [3.944, 3.295, 21.426], [9.196, 8.868, 23.246], [9.199, 0.811, 23.194], [2.895, 7.485, 13.391], [9.127, 3.408, 15.76], [5.593, 8.665, 17.704], [2.195, 0.809, 23.197], [7.572, 6.042, 18.897], [5.695, 3.623, 23.24], [0.25, 5.123, 19.295], [0.462, 1.023, 16.806], [1.88, 4.518, 16.419], [2.196, 2.178, 21.721], [0.448, 6.02, 21.231], [3.948, 6.021, 21.231], [2.2, 8.866, 23.241], [8.922, 9.552, 15.652], [9.2, 6.062, 23.188], [9.252, 7.223, 19.525], [2.218, 7.434, 19.681], [0.448, 0.768, 21.239], [0.632, 6.406, 17.861], [5.549, 5.318, 12.206], [9.196, 2.181, 21.72], [2.144, 6.699, 16.389], [3.945, 0.77, 21.239], [5.701, 7.432, 21.712], [4.27, 4.888, 17.752], [3.95, -0.484, 22.821], [3.952, 8.548, 21.428], [5.71, 7.048, 19.531], [3.811, 6.263, 19.177], [0.448, 3.296, 21.429], [7.397, 1.395, 17.585], [4.108, 0.788, 15.082], [7.627, 9.274, 17.676], [4.272, -0.32, 17.209], [7.352, 2.927, 16.426], [0.647, 3.245, 18.212], [6.499, 9.36, 15.683], [5.549, 5.688, 15.983], [5.944, 2.758, 14.233], [4.391, 8.729, 13.679], [8.244, 5.296, 12.478], [5.714, 3.736, 15.206], [1.0, 1.485, 13.656], [0.395, -0.768, 15.636], [8.888, 4.619, 19.17], [2.409, 2.06, 19.563], [6.653, 6.203, 14.424], [5.507, -0.253, 14.035], [6.655, 1.7, 14.733], [5.438, 1.998, 19.591], [7.743, 9.415, 16.298], [3.982, 0.773, 16.404]]}, "run_times": ["melt and quench of 2 cells with the learned potential PET-MAD, 64 runs (166 atoms): 2,030 to 6,661 s each on 4 vCPUs (AMD EPYC, Intel Xeon).", "r²SCAN relaxation, 127 runs (166 atoms): 93 to 760 s each on 16 vCPUs (AMD EPYC, Intel Xeon).", "HSE06 single point, 4 runs (166 atoms): 392 to 608 s each on 16 vCPUs (AMD EPYC)."]}